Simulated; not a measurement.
{"formula": "SrY2Mg", "space_group": "P4mm", "property": "a calculation that gave no result", "of": {"calculation": "magnetocrystalline anisotropy", "settings": {"functional": "r2SCAN", "self-consistent": false}}, "method": {"name": "magnetocrystalline anisotropy, for the crystal as relaxed in r²SCAN", "program": "dft"}, "notes": ["The remaining notes are on the crystal's structure and ground state.", "r²SCAN can give a metal moments that are too large, or that the real one lacks, and can choose the wrong order."], "caution": "The crystal's structure or ground state is in some doubt; see the notes after the results.", "structure": {"cell": {"a": 3.811, "c": 9.677}, "sites": [["Sr", "1a", 0, 0, 0], ["Y", "1a", 0, 0, 0.4452], ["Y", "1b", 0.5, 0.5, 0.6841], ["Mg", "1b", 0.5, 0.5, 0.2486]], "relaxed_in": "r²SCAN", "starting_structure": "a calculated one from the Alexandria database"}, "ground_state": {"method": "r²SCAN", "program": "dft", "energy_above_hull_meV_per_atom": 99, "magnetic_order": "antiferromagnetic", "kind_of_order_is_decided_in_this_method": false}, "notes_on_the_results": {"notes": ["The anisotropy is not settled, since the spins' response to spin–orbit coupling could not be solved.", "The remaining notes are on the crystal's structure and ground state.", "The magnetic order is undecided, since the lowest states are too close to rank with confidence."]}, "run_times": {"this_calculation": ["r²SCAN single point with force-theorem magnetic anisotropy, stopped by an error, 2 runs (8 atoms, 162 k-points, spin-polarised): 1.9 to 4.4 min each on 16 vCPUs (Intel Xeon)."]}}